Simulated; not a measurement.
{"formula": "V2Si2O7", "space_group": "Fd-3m", "property": "relaxed structure and formation energy", "method": {"name": "r²SCAN+U (U = 1 eV on V)", "program": "dft", "known_error": "On oxides and halides with a U in our tests, it missed measured formation enthalpies by 0.03 eV per atom and volumes by 1% on average. Its competing phases and elements may have used any of our builds. Put on one zero, their energies agreed within 0.13 meV per atom in nine of ten, but about one magnetic run in fifty ended in another state."}, "notes": ["A learned potential took the relaxation's first steps, and DFT finished it. No distortion of lower symmetry was looked for, except any that an order of spins or orbitals brings, so the crystal may be unstable against one.", "The hull is built from a list of measured and predicted phases of these elements, in the same method. Most of those were relaxed by a learned potential and then loosely by DFT, which in a few left the potential's cell as it was.", "The energies of the metals with a U, and of O₂, F₂ and Cl₂, each have a shift that is fitted to measured formation enthalpies.", "A label such as O1 counts that element's sites, in the structure's order.", "The formation energy is relative to V's fitted energy, diamond Si and O₂'s fitted energy.", "The relaxed crystal is itself among the listed phases, one from the Materials Project.", "In our tests on oxides, the gap in r²SCAN with a U missed measured ones by 0.5 eV on average, and was about as often too wide as too narrow.", "r²SCAN+U can choose the wrong magnetic order, or give one to a crystal that really has none."], "caution": "Some of these results are doubtful; see the notes after them.", "structure": {"origin_choice": 2, "cell": {"a": 9.124}, "sites": [["V", "16c", 0, 0, 0], ["Si", "16d", 0.5, 0.5, 0.5], ["O", "8a", 0.125, 0.125, 0.125], ["O", "48f", 0.4226, 0.125, 0.125]], "relaxed_in": "r²SCAN+U (U = 1 eV on V)", "before_relaxation": {"source": "a calculated one from the Alexandria database", "space_group": "Fd-3m", "origin_choice": 2, "cell": {"a": 9.241}, "sites": [["V", "16c", 0, 0, 0], ["Si", "16d", 0.5, 0.5, 0.5], ["O", "8a", 0.125, 0.125, 0.125], ["O", "48f", 0.4229, 0.125, 0.125]]}}, "values": {"formation_energy_eV_per_atom": -2.779, "energy_above_hull_meV_per_atom": 75, "band_gap_eV": 2.1, "gap_is_direct": true, "least_direct_gap_eV": 2.1, "density_g_per_cm3": 4.72, "volume_Å3_per_atom": 8.63, "magnetic_order": "ferromagnetic", "kind_of_order_is_decided_in_this_method": true, "net_moment_μB_per_formula_unit": 4.0, "dimensions_of_bonding": 3, "is_polar": false, "nearest_neighbours_Å": {"Si–O": 1.76, "V–O": 1.98}, "neighbours": {"V": "8 O (2 at 1.98 and 6 at 2.25 Å, the nearest two 180° apart)", "Si": "6 O at 1.76 Å [SiO₆ octahedron, angles 84 to 96°]", "O1": "4 V at 1.98 Å", "O2": "2 Si at 1.76 Å (133° apart) and 2 V at 2.25 Å"}, "shortest_distances_of_other_pairs_Å": {"V–V": 3.23, "V–Si": 3.23, "Si–Si": 3.23}, "lowest_mixture_of_other_formulas": [{"formula": "V2SiO5", "space_group": "Fddd", "share_of_atoms": 0.727, "formation_energy_eV_per_atom": -2.754, "structure_is_from": "Alexandria"}, {"formula": "SiO2", "space_group": "P3_221", "share_of_atoms": 0.273, "formation_energy_eV_per_atom": -3.12, "structure_is_from": "the Materials Project"}], "energy_above_that_mixture_meV_per_atom": 75}, "notes_on_the_results": {"notes": ["Through its 8 O, V shares edges with 6 V and 6 Si. Through its 6 O, Si shares edges with 6 V, and corners with 6 Si (Si–O–Si 133°).", "Another structure of this formula, one from the Materials Project in space group P-1, lies 30 meV per atom below the crystal. That structure has a formation energy of −2.809 eV per atom and 10.8 Å³ per atom, and is listed with 11 atoms in its primitive cell. On its own mesh of k-points, that structure's gap is 1.7 eV in r²SCAN+U (a full calculation may find another magnetic order, and a gap that differs by about 1 eV).", "Occupations of the d shells' natural orbitals, out of 1 for each spin, with U = 1 eV on V: V, majority 0.99 × 2, 0.25, 0.19 × 2 and minority 0.20, 0.14 × 2, 0.06 × 2.", "The electrons with a U may settle in several states, and this is the lowest that a search found in this cell.", "The band gap is direct, at a point near k = (0.94, 0, 0). Both edges of the gap belong to the majority spin. Here k is in the reciprocal axes of the conventional cell."]}, "run_times": {"relaxation_and_ground_state": ["The learned potential PET-OMat, first guess at the structure, which DFT may not use (22 atoms): 12 s on 4 vCPUs (Intel Xeon).", "r²SCAN+U single point, 11 runs: from 6 s (22 atoms, 4×4×4 k-mesh, light settings) to 35 s (44 atoms, 32 k-points, spin-polarised, light settings) on 4 vCPUs (AMD EPYC), summing to 2.7 min.", "r²SCAN+U single point, 3 runs (44 atoms, spin-polarised): from 14 s (32 k-points, light settings) to 28 s (108 k-points) on 16 vCPUs (AMD EPYC), summing to 67 s.", "r²SCAN+U search for the lowest filling of the orbitals, 2 runs (22 atoms, 16 k-points, spin-polarised, light settings): 5 to 7 s each on 4 vCPUs (AMD EPYC).", "r²SCAN+U relaxation, 3 runs (spin-polarised, 5 steps): from 10 s (22 atoms, 4×4×4 k-mesh) to 54 s (44 atoms, 108 k-points) on 16 vCPUs (AMD EPYC), summing to 84 s.", "r²SCAN+U single point with band energies, 3 runs (22 atoms, 6×6×6 k-mesh, spin-polarised): from 9 s to 12 s (both of those: bands at 17 k-points) on 16 vCPUs (AMD EPYC), summing to 32 s.", "Together these used 61 vCPU-minutes."]}}